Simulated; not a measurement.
{"formula": "Yb5Ru2O12", "space_group": "C2/m", "property": "magnetic ground state among collinear orders", "method": {"name": "r²SCAN", "program": "dft", "known_error": "On compounds of Ce, Yb and the actinides in our tests, it told rightly whether a magnet has a net moment or is an antiferromagnet in 29 of 41, and gave moments to 30 of 43 that have no magnetic order. Its competing phases and elements may have used any of our builds. Put on one zero, their energies agreed within 0.13 meV per atom in nine of ten, but about one magnetic run in fifty ended in another state."}, "notes": ["The moments are spins alone, and a site's is that within a sphere whose radius is about 0.4 of its atom's shortest bond. That holds only a third to three quarters of a 4d or 5d ion's spin.", "A label such as Yb1 counts that element's sites, in the structure's order.", "The values with spin–orbit coupling rest on a further run, with no atom moved and the spins started along c. All the others leave it out.", "r²SCAN binds trivalent Yb too weakly, by about 0.6 eV for each Yb atom beyond its usual error, and divalent YbCl₂ by 0.4, in our tests against measurement. It also puts Yb's filled 4f levels too high, which narrows the gap of a compound of divalent Yb or closes it.", "Beside the open 4f shell of trivalent Ce, Eu or Yb, the gap in r²SCAN usually opens at the 4f levels, and was 4 to 8 times too narrow in our tests on five oxides.", "The magnetic orders were compared without spin–orbit coupling, which is strong on Ru, and can change which is lowest."], "caution": "Some of these results are doubtful; see the notes after them.", "structure": {"cell": {"a": 12.145, "b": 5.702, "c": 7.242, "beta": 107.61}, "sites": [["Yb", "2a", 0, 0, 0], ["Yb", "4i", 0.3029, 0, 0.1395], ["Yb", "4i", 0.3115, 0, 0.6731], ["Ru", "4h", 0, 0.2357, 0.5], ["O", "4i", 0.0005, 0, 0.304], ["O", "4i", 0.4992, 0, 0.3128], ["O", "8j", 0.1532, 0.2508, 0.0736], ["O", "8j", 0.1654, 0.2598, 0.5841]], "relaxed_in": "r²SCAN", "starting_structure": "a guess, made by putting other elements into another crystal's structure, and relaxing or resizing it with learned potentials"}, "values": {"magnetic_order": "ferrimagnetic", "kind_of_order_is_decided_in_this_method": true, "net_moment_μB_per_formula_unit": 0.0, "site_moments_μB": {"Yb1": 0.9, "Yb2": 0.92, "Yb3": 0.89, "Ru": -1.31, "O1": -0.17, "O2": -0.06, "O3": 0.04, "O4": -0.13}, "with_spin_orbit": {"sizes_of_spin_moments_μB": {"Yb": 0.83, "Ru": 1.31, "O": {"from": 0.03, "to": 0.17}}, "net_spin_moment_μB_per_formula_unit": 0.4}, "without_it_on_the_same_k_points": {"sizes_of_spin_moments_μB": {"Yb": 0.9, "Ru": 1.31, "O": {"from": 0.04, "to": 0.17}}, "net_spin_moment_μB_per_formula_unit": 0.0}, "list_of_orders": [{"order": "the ground state's order (spins opposed in none of the Ru–Ru pairs at 2.70 Å, none at 3.01 Å, none of the Yb2–Yb3 pairs at 3.41 Å, none of the Yb1–Yb2 pairs at 3.51 Å and all of the Ru–Yb3 pairs at 3.29 Å)", "energy_meV_per_magnetic_atom": -17.8}, {"order": "spins opposed in none of the Ru–Ru pairs at 2.70 Å, all at 3.01 Å, all of the Yb2–Yb3 pairs at 3.41 Å, none of the Yb1–Yb2 pairs at 3.51 Å and half of the Ru–Yb3 pairs at 3.29 Å", "energy_meV_per_magnetic_atom": -17.0}, {"order": "spins opposed in none of the Ru–Ru pairs at 2.70 Å, all at 3.01 Å, none of the Yb2–Yb3 pairs at 3.41 Å, all of the Yb1–Yb2 pairs at 3.51 Å and half of the Ru–Yb3 pairs at 3.29 Å", "energy_meV_per_magnetic_atom": -16.6}, {"order": "parallel spins", "energy_meV_per_magnetic_atom": 0}, {"order": "spins opposed in all of the Ru–Ru pairs at 2.70 Å, all at 3.01 Å, none of the Yb2–Yb3 pairs at 3.41 Å, all of the Yb1–Yb2 pairs at 3.51 Å and half of the Ru–Yb3 pairs at 3.29 Å", "energy_meV_per_magnetic_atom": 18.6}]}, "ground_state": {"method": "r²SCAN", "program": "dft", "energy_above_hull_meV_per_atom": 0}, "notes_on_the_results": {"notes": ["By their coarse meshes of k-points, the list's energies can be several meV off.", "Spins are parallel out to 3.01 Å, and opposed in all of the Ru–Yb3 pairs at 3.29 Å and in all of the Ru–Yb2 pairs at 3.32 Å.", "This is the lowest state found from 53 collinear starts. The list's distances and energies, per Yb or Ru atom, are from rougher runs with fewer k-points, on the structure relaxed from parallel spins. With the two compared states relaxed and with the full k-points, this state lies 18.3 meV per Yb or Ru atom below parallel spins. The list leaves out further states, from −16.3 up. In the list, the states at 0 and +18.6 are metals."]}}